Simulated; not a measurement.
{"formula": "BiRhS", "space_group": "P2_13", "property": "effective masses", "method": {"name": "r²SCAN without spin–orbit coupling or phonons, as the bare bands' conductivity masses, averaged over each edge's carriers at 300 K", "program": "The DFT code and BoltzTraP2 26.3.1", "known_error": "We have no test on the edges of a gap that may lie between d levels, whose masses depend strongly on the functional."}, "notes": ["The distance to the next band is the least at one k-point, among the states within 0.1 eV of the edge.", "Spin–orbit coupling on its heavy atoms can change the masses markedly.", "Coordinates of k are in the reciprocal axes of the conventional cell.", "The remaining notes are on the crystal's structure and ground state.", "The ground state's two gaps alone don't show whether spin–orbit coupling has inverted the bands.", "Without spin–orbit coupling, the gap in r²SCAN of a compound of Pb, Bi or Po can be far wider than the real one, as it is in PbTe and Bi₂Te₃.", "With spin–orbit coupling a gap in r²SCAN is usually too narrow, unless the bands are inverted, so it needn't be nearer the real one than the gap without."], "caution": "Some of these results are doubtful; see the notes after them.", "values": {"electron_mass_mₑ": 0.86, "electron_density_of_states_mass_mₑ": 2.8, "effective_density_of_conduction_states_at_300_K_per_cm3": 1.2e+20, "conduction_bottom_at": "near k = (0.46, 0.46, 0.46)", "distance_to_the_next_conduction_band_eV": 0.0, "hole_mass_mₑ": 0.44, "hole_density_of_states_mass_mₑ": 2.2, "effective_density_of_valence_states_at_300_K_per_cm3": 8.4e+19, "valence_top_at": "near k = (0.39, 0, 0.33)", "distance_to_the_next_valence_band_eV": 0.27}, "structure": {"cell": {"a": 6.183}, "sites": [["Bi", "4a", 0.3722, 0.3722, 0.3722], ["Rh", "4a", 0.0205, 0.0205, 0.0205], ["S", "4a", 0.6185, 0.6185, 0.6185]], "relaxed_in": "r²SCAN", "starting_structure": "a calculated one from the Materials Project"}, "ground_state": {"method": "r²SCAN", "program": "dft", "energy_above_hull_meV_per_atom": 0, "magnetic_order": "none"}, "notes_on_the_results": {"notes": ["HSE06 puts the conduction bottom near k = (0.14, 0, 0), so the electrons' masses may differ from these.", "HSE06 puts the valence top near k = (0.33, 0.33, 0), so the holes' masses may differ from these."]}, "run_times": {"this_property": ["r²SCAN single point with band energies, 2 runs (12 atoms, 5×5×5 k-mesh): 12 s (bands at 1 k-point) and 21 s (bands at 22 k-points) on 4 vCPUs (Intel Xeon).", "r²SCAN single point with band energies, 5 runs (12 atoms, 5×5×5 k-mesh): from 15 s (bands at 139 k-points) to 31 s (bands at 320 k-points) on 16 vCPUs (AMD EPYC), summing to 2.1 min.", "BoltzTraP2, band interpolation and Boltzmann transport (12 atoms, 6 bands, 618 irreducible k-points): 17 s on 4 vCPUs (AMD EPYC).", "Together these used 37 vCPU-minutes."]}}